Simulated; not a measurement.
{"reaction": "SnCl4(NMe3) → SnCl4 + NMe3", "what": "Loss of NMe3 from tetrachloro(trimethylamine)tin as a neutral molecule, in the gas", "ligands": {"NMe3": "trimethylamine"}, "about": "Each species is calculated as one uncharged molecule in vacuum, in its lowest form found, whatever its form in a real solid, liquid or vapour. Molecules are chosen to fill series, and some have never been made.", "series": ["Loss of NMe3 from MCl4(NMe3) as a neutral molecule, in the gas", "Loss of L from SnCl4L as a neutral molecule, in the gas"], "method": {"program": "Our DFT code, in Gaussian basis sets, with all electrons and scalar relativity (X2C).", "structures": "Shapes, conformers and spins were searched with the learned potential OrbMol-v2. The lowest few of each spin were then relaxed in PBE0-D3(BJ), which also gave the harmonic vibrations. That used x2c-TZVPPall on C and H, and the energies' basis on other atoms.", "energies": "Single points on those structures, each with a search for lower electronic states, in x2c-TZVPPall (quadruple zeta from K on) with added diffuse functions, and with no counterpoise correction. Open shells are unrestricted, and so is a singlet where that lowers it. Each species has the spin that is lowest in ωB97M-V, which is the main method. ωB97M(2) is a double hybrid.", "CCSD(T)": "On restricted Hartree–Fock orbitals, in x2c-TZVPPall, plus MP2's change on going to x2c-QZVPPall with added diffuse functions. Hf to Hg instead have cc-pwCVTZ-PP and cc-pwCVQZ-PP, with core potentials. The valence is correlated, with any shells just under it, and the rest is frozen. It isn't extrapolated to a complete basis.", "ωB97M-V in PySCF": "A repeat in a second code, PySCF, on the same structures, in def2-TZVPPD, which has core potentials beyond Kr and otherwise no relativity.", "thermal_terms": "An ideal gas at 1 bar, of rigid rotors with PBE0-D3(BJ)'s unscaled harmonic vibrations. The entropy of modes under about 100 cm⁻¹ is damped by Grimme's formula. Only one conformer counts, so entropies and free energies of floppy molecules are rough. All the methods share these terms, and the spin–orbit shift.", "charges_and_bond_orders": "Intrinsic charges and spin populations come from our DFT code's own form of intrinsic atomic orbitals, and bond orders are Wiberg–Mayer indices in similar orbitals.", "spin_orbit_coupling": "Its shift is that of self-consistent two-component PBE0, in a triple-zeta basis with spin–orbit core potentials on heavy atoms. A light degenerate radical has its first-order lowering instead, and a free F, Cl or Br atom has its hydride's shift plus that lowering (an atom's from our DFT code's built-in PBE atom)."}, "check_against_measurements": "This reaction counts as unchecked, as the check had too few cases like it. On 25 measured binding enthalpies of neutral ligands (mostly CO on transition metals, and amines and ethers on group 13), ωB97M-V is off by a mean of 13 kJ/mol (12%), and misses the marks that were set beforehand.", "check_of_the_search": "Of 139 random reactions that were searched again, with 2.5 times the effort and other random starts, 0 of 263 species and 2 of 32 saddles came out over 4 kJ/mol lower. The largest fall in a barrier was 41 kJ/mol (13%). The reaction enthalpies moved by a mean of 0.1 kJ/mol (0.04%). That leaves out 1 whose repeat hadn't ended.", "products_less_reactants": {"enthalpy_at_298_K_kJ_per_mol": {"ωB97M-V": 76.8, "PBE0-D3(BJ)": 74.1, "r²SCAN-D4": 76.3, "ωB97M(2)": 78.6, "CCSD(T)": 79.6, "ωB97M-V in PySCF": 76.4}, "agreement": "The 6 values agree on its sign. They span 5 kJ/mol, or 7% of ωB97M-V's.", "its_parts_kJ_per_mol": {"ωB97M-V electronic energy": 86.9, "spin–orbit shift": -0.1, "PBE0-D3(BJ) zero-point energy": -10.4, "heating to 298 K": 0.5}, "PBE0-D3(BJ)_entropy_at_298_K_J_per_mol_K": 172, "ωB97M-V_Gibbs_energy_at_1_bar_kJ_per_mol": {"298 K": 26, "500 K": -10, "700 K": -44}, "D3(BJ)_dispersion's_part_of_PBE0's_value_kJ_per_mol": 27.8}, "the_broken_bond_in_PBE0-D3(BJ)": {"ligand": "NMe3", "distances_Å": {"Sn–N": 2.401}, "bond_order": 0.35, "relaxed_force_constant_N_per_m": 62, "ligand's_intrinsic_charge_e": 0.26, "ligand's_Bader_charge_e": 0.16, "electronic_energy_to_part_the_unrelaxed_fragments_kJ_per_mol": 155, "their_relaxation_afterwards_kJ_per_mol": {"the rest": -65, "the ligand": -6}}, "ceilings_on_the_rate": {"method": "A rough ceiling, as no path was searched: the equilibrium constant, times the rate at which the two products would rejoin if every collision of hard spheres 5 Å across did so, and at most kT/h. A barrier to rejoining, a change of spin or the need to line up makes the real rate lower, perhaps by powers of ten. It's the forward rate alone, in the high-pressure limit, so a small molecule at a reactor's pressure can be far slower, and a surface far faster. The rates aren't checked against measurements, and an error of 10 kJ/mol changes one 8-fold at 300 °C. The methods share their entropies, whose error can be tenfold too, and isn't in the spread.", "200 °C": {"log10_of_the_rate_per_s": {"ωB97M-V": 10.3, "PBE0-D3(BJ)": 10.6, "r²SCAN-D4": 10.4, "ωB97M(2)": 10.1, "CCSD(T)": 10.0}, "spread_across_methods_in_powers_of_ten": 0.6, "in_ωB97M-V": {"set_by": "the products' parting", "ΔH_kJ_per_mol": 74, "log10_of_the_prefactor_of_exp(−ΔH/RT)_per_s": 18.5}}, "300 °C": {"log10_of_the_rate_per_s": {"ωB97M-V": 11.7, "PBE0-D3(BJ)": 12.0, "r²SCAN-D4": 11.8, "ωB97M(2)": 11.6, "CCSD(T)": 11.5}, "spread_across_methods_in_powers_of_ten": 0.5, "in_ωB97M-V": {"set_by": "the products' parting", "ΔH_kJ_per_mol": 73, "log10_of_the_prefactor_of_exp(−ΔH/RT)_per_s": 18.3}}, "400 °C": {"log10_of_the_rate_per_s": {"ωB97M-V": 12.7, "PBE0-D3(BJ)": 12.9, "r²SCAN-D4": 12.7, "ωB97M(2)": 12.6, "CCSD(T)": 12.5}, "spread_across_methods_in_powers_of_ten": 0.4, "in_ωB97M-V": {"set_by": "the products' parting", "ΔH_kJ_per_mol": 71, "log10_of_the_prefactor_of_exp(−ΔH/RT)_per_s": 18.2}}}, "species": [{"species": "SnCl4(NMe3)", "name": "tetrachloro(trimethylamine)tin", "formula": "C3H9Cl4NSn", "spin": "singlet", "starts_relaxed": {"by the learned potential": 40, "by DFT, until clearly higher": 1}, "in_PBE0-D3(BJ)": {"bonds_to_the_centre": [{"ligand": "Cl", "count": 4, "distances_Å": {"Sn–Cl": 2.339}, "bond_order": 0.76, "relaxed_force_constant_N_per_m": 192, "ligand's_intrinsic_charge_e": -0.38}, {"ligand": "NMe3", "count": 1, "distances_Å": {"Sn–N": 2.401}, "bond_order": 0.35, "relaxed_force_constant_N_per_m": 62, "ligand's_intrinsic_charge_e": 0.26}], "angles_degrees": {"Cl–Sn–Cl": [95, 119], "Cl–Sn–N": [85, 180]}, "centre's_charge_e": {"intrinsic": 1.27, "Bader": 2.1}, "dipole_moment_D": 6.89, "highest_filled_level_eV": -8.45, "orbital_gap_eV": 5.83, "zero_point_energy_kJ_per_mol": 339.1, "entropy_at_298_K_J_per_mol_K": 479, "strongest_harmonic_infrared_bands_[cm⁻¹,km/mol]": [[357, 62], [369, 132], [845, 40], [1035, 38], [3044, 110]], "atoms_Å": "Sn 0.000 0.000 0.000; Cl 2.077 -1.013 -0.360; Cl -0.543 0.763 2.143; Cl 0.667 2.101 -0.794; Cl -1.699 -0.277 -1.583; C -2.088 -2.102 1.236; N -0.681 -2.154 0.814; C 0.154 -2.538 1.960; C -0.533 -3.156 -0.250; H -2.712 -1.824 0.391; H -2.394 -3.086 1.606; H -2.203 -1.367 2.030; H -0.161 -3.520 2.328; H 1.196 -2.586 1.653; H 0.043 -1.804 2.755; H 0.508 -3.205 -0.563; H -1.154 -2.881 -1.099; H -0.845 -4.136 0.125"}}, {"species": "SnCl4", "name": "tin tetrachloride", "formula": "Cl4Sn", "spin": "singlet", "starts_relaxed": {"by the learned potential": 16, "by DFT, until clearly higher": 3}, "in_PBE0-D3(BJ)": {"bonds_to_the_centre": [{"ligand": "Cl", "count": 4, "distances_Å": {"Sn–Cl": 2.289}, "bond_order": 0.85, "relaxed_force_constant_N_per_m": 251, "ligand's_intrinsic_charge_e": -0.33}], "angles_degrees": {"Cl–Sn–Cl": [109, 110]}, "centre's_charge_e": {"intrinsic": 1.31, "Bader": 2.07}, "dipole_moment_D": 0.0, "highest_filled_level_eV": -9.78, "orbital_gap_eV": 6.59, "zero_point_energy_kJ_per_mol": 12.7, "entropy_at_298_K_J_per_mol_K": 364, "strongest_harmonic_infrared_bands_[cm⁻¹,km/mol]": [[123, 30], [403, 194]], "atoms_Å": "Sn 0.000 0.000 0.000; Cl -1.517 -1.010 -1.386; Cl 2.059 0.006 -1.000; Cl -0.657 2.154 0.410; Cl 0.115 -1.151 1.976"}}, {"species": "NMe3", "name": "trimethylamine", "formula": "C3H9N", "smiles": "CN(C)C", "spin": "singlet"}], "run_times": ["search over shapes, conformers and spins, with the learned potential OrbMol-v2, 3 runs (5 to 18 atoms): 18 to 187 s each on 4 vCPUs (AMD EPYC).", "PBE0-D3(BJ) relaxations and vibrations, in our DFT code (18 atoms): 420 s on 8 vCPUs (AMD EPYC).", "single points in four functionals, with PBE0's charges and bond orders, in our DFT code (18 atoms): 181 s on 8 vCPUs (AMD EPYC).", "PBE0-D3(BJ) relaxations and vibrations, in our DFT code, 2 runs (5 to 13 atoms): 19 to 192 s each on 4 vCPUs (AMD EPYC).", "single points in four functionals, with PBE0's charges and bond orders, in our DFT code, 2 runs (5 to 13 atoms): 29 to 40 s each on 4 vCPUs (AMD EPYC).", "PBE0 single points without and with spin–orbit coupling, in our DFT code (18 atoms): 34 s on 8 vCPUs (AMD EPYC).", "CCSD(T) in a triple-zeta basis, and MP2 in a quadruple-zeta one, in our DFT code (18 atoms): 504 s on 32 vCPUs (Intel Xeon).", "PBE0 single points without and with spin–orbit coupling, in our DFT code, 2 runs (5 to 13 atoms): 5 to 7 s each on 4 vCPUs (AMD EPYC).", "CCSD(T) in a triple-zeta basis, and MP2 in a quadruple-zeta one, in our DFT code, 2 runs (5 to 13 atoms): 21 to 22 s each on 8 vCPUs (AMD EPYC).", "PBE0-D3(BJ) single points of the two unrelaxed fragments, in our DFT code (5 atoms): 12 s on 8 vCPUs (AMD EPYC)."]}